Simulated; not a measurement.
{"formula": "Y2Ni5Cu5", "space_group": "Pmmm", "property": "optical response and colour of a metal", "method": {"name": "r²SCAN", "program": "dft", "known_error": "In our tests on 21 metals, its reflectance near 633 nm missed the measured one by 4 percentage points in the median, but by 19 to 28 in copper, TiN and AuAl₂, and in an earlier test by 38 in VN."}, "notes": ["The spectrum is that of independent particles, without local fields or spin–orbit coupling. The free electrons' damping isn't calculated, but taken as 0.1 eV. The transitions between bands are smeared by 0.1 eV, and their lifetimes, which would smooth peaks and dips, are left out.", "A reflectance is a flat surface's at normal incidence, and the colour is that of its mirror reflection in daylight. They and ε are means over polarisations. The film is free-standing and has that mean ε, and the sunlight is AM1.5G. The sphere is far smaller than the wavelength, and a value for a range is a mean over photon energy.", "r²SCAN puts the filled d bands of Cu too high, so any transitions from them begin too low, in a true metal by some tenths of an eV.", "The lowest plasmon is taken as the first energy at which ε₁ rises through zero with an ε₂ under 2, or under 5 if that zero is sharp. The strongest peak of energy loss can lie far higher. Over 8 eV ε₁ often grazes zero, so the plasmon can be many eV wide, and another zero could have counted. Its energy hasn't been tested against measurement."], "values": {"unscreened_plasma_energy_of_free_electrons_eV": 3.82, "least_unscreened_plasma_energy_over_polarisations_eV": 3.06, "polarisation_of_plasmon_and_onset": "along a", "lowest_plasmon_eV": 12.19, "interband_onset_eV": null, "reflectance_percent": {"450 nm": 58, "550 nm": 60, "633 nm": 66, "650 nm": 66}, "permittivity_at_633_nm": {"ε1": -10, "ε2": 19}, "interband_ε2": {"0.5 eV": 75, "0.75 eV": 63, "1 eV": 47, "1.25 eV": 40, "1.5 eV": 32, "2 eV": 18, "3 eV": 9.9, "5 eV": 5.8}, "plasmonic_quality_−ε1/ε2_at_633_nm": 0.54, "colour_CIELAB": {"L*": 82, "a*": 3, "b*": 3, "C*": 4}, "sunlight_absorbed_by_an_opaque_piece_percent": 34, "daylight_through_a_10_nm_film_percent": 26, "width_of_hyperbolic_range_eV": 0.0, "absorption_of_a_small_sphere_in_water_um2_per_um3": {"400 to 700 nm": 18, "700 to 1350 nm": 3.8}, "mean_interband_ε2_from_800_to_2500_nm": 50}, "structure": {"cell": {"a": 3.925, "b": 4.938, "c": 8.529}, "sites": [["Y", "1a", 0, 0, 0], ["Y", "1g", 0, 0.5, 0.5], ["Ni", "1d", 0.5, 0, 0.5], ["Ni", "4v", 0.5, 0.2491, 0.2515], ["Cu", "1f", 0.5, 0.5, 0], ["Cu", "2q", 0, 0, 0.333], ["Cu", "2r", 0, 0.5, 0.1704]], "relaxed_in": "r²SCAN", "starting_structure": "a calculated one from the Materials Project"}, "ground_state": {"method": "r²SCAN", "program": "dft", "energy_above_hull_meV_per_atom": 1, "magnetic_order": "none"}, "notes_on_the_results": {"notes": ["The free electrons' plasma energy is 3.82 eV (5.0 along a, 3.1 along b and 3.1 along c). The plasmon is given for light polarised along a, where the crystal conducts best. That polarisation's ε₁ first rises through zero at 8.03 eV, but with an ε₂ of 2.0 that is too damped to count as a plasmon. With such a loss a zero counts only if its width is under a fifth of its energy, and this one's width is 3.82 eV. The lowest zero that is sharp, or has little loss, is the plasmon at 12.19 eV.", "For light polarised along a, the ε₂ of the transitions between bands is already over 1 at 0.3 eV, the lowest energy that is looked at, so no onset is given. A clear window, in which it stays under 1 just above the plasmon, is looked for only where the plasmon lies under 5 eV.", "At 633 nm, depending on the polarisation, it reflects 69% along a, 65% along b and 64% along c, a contrast of 4 points by the unrounded values.", "The absorption of a small sphere of it in water has no strong, clear peak between 0.5 and 5 eV, but rises to 79 μm² per μm³ by 5 eV. The sphere's plasmon needs ε₁ near −3.5 and a small ε₂.", "From 0.40 eV to 1.19 eV, ε₁ is negative for one polarisation and positive for another, and that is the widest of several such stretches. But to count as hyperbolic it has to be larger in size than ε₂ in both, and no such range is 0.05 eV wide. Within that stretch it comes nearest at 0.52 eV, where ε is −65 + 114i along a, 16 + 77i along b and 6.8 + 65i along c."]}, "run_times": {"this_property": ["r²SCAN single point with independent-particle optics (12 atoms, 360 k-points, 180-point k-mesh for the optics, 193 bands, k·p interpolation between the k-points): 4.4 min on 4 vCPUs (Intel Xeon)."]}}